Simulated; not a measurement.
{"formula": "Cu2As", "space_group": "P4/nmm", "property": "phonon spectrum", "method": {"name": "harmonic phonons by finite displacements in r²SCAN", "program": "The DFT code for the forces and phonopy 4.13 for the interpolation, with our own scripts for the force constants and sums", "known_error": "In our tests on crystals that r²SCAN makes metals without moments, the entropy at 298 K was typically 2% from the measured one and at worst 13% too low (13 crystals), the highest optical frequency at Γ, without any longitudinal shift, typically 4% and at worst 14% (14), and the zone's boundary wasn't tested."}, "notes": ["The force constants are from frozen waves at 7 distinct wavevectors, on a superlattice that is at least 10 Å across. The softest waves were calculated again with more k-points.", "The electrons are smeared by 0.15 eV, which weakens any anomaly that comes from the Fermi surface.", "The sums over the modes are given whether or not the crystal survives to each temperature, and leave out anharmonicity, thermal expansion and the electrons' part.", "The k-points can move a metal's low modes far: in our tests a denser mesh raised one by half in one metal, and made a large imaginary one real in another.", "An instability that the Fermi surface causes between the calculated wavevectors could be missed, as could a weak one to a uniform strain.", "The Debye temperature is that of a Debye spectrum with the same mean frequency, and can lie far from the usual one, which rests on the sound waves.", "The dispersion's lines are in the reciprocal axes of the conventional cell, and run from Γ up to the wave that doubles the primitive cell. A point with * is interpolated, which is least sure for the lowest branches, and can make a real mode imaginary."], "structure": {"origin_choice": 2, "cell": {"a": 3.785, "c": 5.855}, "sites": [["Cu", "2a", 0.75, 0.25, 0], ["Cu", "2c", 0.25, 0.25, 0.3007], ["As", "2c", 0.25, 0.25, 0.7145]], "relaxed_in": "r²SCAN", "starting_structure": "a measured one from the Crystallography Open Database"}, "values": {"has_imaginary_modes": false, "highest_frequency_cm-1": 238, "optical_frequencies_at_gamma_cm-1": [67, 67, 109, 109, 114, 114, 129, 144, 154, 154, 190, 196, 196, 211, 231], "frequencies_at_zone_boundary_cm-1": {"Z": [29, 29, 64, 64, 101, 101, 119, 119, 122, 128, 136, 144, 153, 153, 194, 194, 212, 238], "M": [52, 52, 90, 90, 103, 103, 113, 113, 115, 115, 155, 155, 180, 180, 197, 197, 236, 236], "R": [52, 52, 78, 78, 91, 91, 109, 109, 125, 125, 170, 170, 177, 177, 189, 189, 220, 220], "A": [70, 70, 89, 89, 91, 91, 117, 117, 119, 119, 156, 156, 198, 198, 199, 199, 215, 215], "X": [70, 70, 73, 73, 95, 95, 106, 106, 128, 128, 152, 152, 171, 171, 192, 192, 222, 222]}, "dispersion_cm-1": {"(ζ, 0, 0)": {"ζ = 0": [0, 0, 0, 67, 67, 109, 109, 114, 114, 129, 143, 154, 154, 190, 196, 196, 211, 231], "ζ = 1/8*": [15, 20, 48, 71, 75, 104, 108, 110, 117, 128, 143, 152, 157, 183, 194, 198, 212, 231], "ζ = 1/4*": [36, 41, 79, 82, 88, 99, 100, 105, 123, 123, 138, 153, 169, 173, 188, 198, 216, 229], "ζ = 3/8*": [56, 59, 79, 84, 91, 98, 99, 113, 127, 127, 136, 160, 164, 180, 182, 197, 219, 226], "ζ = 1/2": [70, 70, 73, 73, 95, 95, 106, 106, 128, 128, 152, 152, 171, 171, 192, 192, 222, 222]}, "(ζ, ζ, 0)": {"ζ = 0": [0, 0, 0, 67, 67, 109, 109, 114, 114, 129, 143, 154, 154, 190, 196, 196, 211, 231], "ζ = 1/8*": [22, 32, 65, 71, 82, 96, 110, 111, 115, 128, 141, 150, 161, 181, 188, 199, 215, 230], "ζ = 1/4*": [47, 51, 79, 84, 90, 101, 112, 120, 121, 124, 130, 153, 169, 175, 177, 197, 224, 230], "ζ = 3/8*": [50, 58, 86, 90, 94, 96, 116, 117, 119, 120, 150, 160, 168, 175, 191, 197, 233, 234], "ζ = 1/2": [52, 52, 90, 90, 103, 103, 113, 113, 115, 115, 155, 155, 180, 180, 197, 197, 236, 236]}, "(0, 0, ζ)": {"ζ = 0": [0, 0, 0, 67, 67, 109, 109, 114, 114, 129, 143, 154, 154, 190, 196, 196, 211, 231], "ζ = 1/8*": [13, 13, 36, 67, 67, 105, 105, 117, 117, 128, 144, 154, 154, 187, 196, 196, 210, 233], "ζ = 1/4*": [23, 23, 66, 66, 71, 101, 101, 120, 120, 125, 144, 153, 153, 176, 195, 195, 210, 235], "ζ = 3/8*": [28, 28, 65, 65, 101, 101, 103, 120, 120, 123, 144, 153, 153, 157, 195, 195, 212, 237], "ζ = 1/2": [29, 29, 64, 64, 101, 101, 119, 119, 122, 128, 136, 144, 153, 153, 194, 194, 212, 238]}}, "density_of_states": {"bin_width_cm-1": 20, "percent_of_modes": [0, 1, 5, 11, 15, 15, 9, 8, 12, 12, 4, 7]}, "mean_frequency_cm-1": 133, "mean_frequency_by_element_cm-1": {"Cu": 128, "As": 144}, "debye_temperature_of_the_mean_frequency_K": 256, "widest_gap_cm-1": 0, "zero_point_energy_meV_per_atom": 24.8, "vibrational_free_energy_meV_per_atom": {"50 K": 24, "100 K": 19, "200 K": -5, "298 K": -39, "600 K": -190, "1000 K": -450}, "vibrational_entropy_J_per_K_mol_atoms": {"50 K": 5.0, "100 K": 14.8, "200 K": 29.3, "298 K": 38.7, "600 K": 55.8, "1000 K": 68.4}, "isochoric_heat_capacity_J_per_K_mol_atoms": {"50 K": 9.7, "100 K": 18.3, "200 K": 22.9, "298 K": 24.0, "600 K": 24.7, "1000 K": 24.9}, "isochoric_specific_heat_at_298_K_J_per_g_K": 0.356, "mean_on_site_force_constant_N_per_m": {"Cu": 72, "As": 104}, "rms_displacement_along_one_axis_at_298_K_Å": {"Cu": 0.117, "As": 0.095}, "rms_displacement_along_one_axis_at_0_K_Å": {"Cu": 0.051, "As": 0.043}, "rms_displacement_by_axis_at_298_K_Å": {"Cu": {"c": 0.104, "perpendicular to c": 0.123}, "As": {"c": 0.084, "perpendicular to c": 0.1}}}, "ground_state": {"method": "r²SCAN", "program": "dft", "energy_above_hull_meV_per_atom": 16, "magnetic_order": "none"}, "notes_on_the_results": {"notes": ["The zone's boundary is listed only where a wave doubles the cell. The softest mode there has 72% of its kinetic energy on Cu and 28% on As, and moves the atoms mostly perpendicular to c. Cu moves furthest.", "The spectrum has no gap wider than 6 cm⁻¹."]}, "run_times": {"this_property": ["r²SCAN single point, 2 runs (6 atoms): 20 s (1,200 k-points) and 43 s (3,200 k-points) on 4 vCPUs (Intel Xeon).", "r²SCAN single point, 28 runs: from 36 s (6 atoms, 1,200 k-points) to 5.5 min (24 atoms, 300 k-points) on 16 vCPUs (Intel Xeon), summing to 51 min.", "phonopy, phonon spectrum and thermal properties from given force constants (6 atoms): 2 s on 4 vCPUs (AMD EPYC).", "phonopy, phonon density of states from given force constants (6 atoms): 2 s on 4 vCPUs (AMD EPYC).", "phonopy, phonon dispersion from given force constants (6 atoms): 2 s on 4 vCPUs (AMD EPYC).", "Together these used 14 vCPU-hours."]}}